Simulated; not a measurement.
{"formula": "InAl2Sb3", "space_group": "Cc", "property": "surface energy and band edges", "of": {"face": "(0 0 1)", "terminations": ["2 Sb, with Sb at 0.13 Å beneath it as cut", "InAl2, with Sb at 0.82 Å beneath it as cut"]}, "method": {"name": "r²SCAN+rVV10 on a slab", "program": "dft"}, "notes": ["The cut breaks 3.9 Al–Sb (2.67 to 2.68 Å) and 2.0 In–Sb (2.80 Å) bonds per nm², for the two new faces together.", "The slab's two sides differ, so its energy and stress are their means, and any pair of numbers is in the order of the terminations.", "The slab is bare and stoichiometric. A learned potential (PET-OMat) chose its cut.", "The values leave out spin–orbit coupling.", "The remaining notes are on the crystal's structure and ground state.", "The gap in r²SCAN+rVV10 is typically 20 to 30% too narrow, by our tests.", "With spin–orbit coupling a gap in r²SCAN+rVV10 is usually too narrow, so it needn't be nearer the real one than the gap without."], "caution": "Some of these results are doubtful; see the notes after them.", "structure": {"cell": {"a": 7.675, "b": 13.308, "c": 7.675, "beta": 109.31}, "sites": [["In", "4a", 0, 0.0856, 0], ["Al", "4a", 0.0003, 0.253, 0.5006], ["Al", "4a", 0.0006, 0.4171, 1.0001], ["Sb", "4a", 0.1111, 0.4177, 0.3686], ["Sb", "4a", 0.1311, 0.2583, 0.8701], ["Sb", "4a", 0.1344, 0.0909, 0.3869]], "relaxed_in": "r²SCAN+rVV10", "starting_structure": "a calculated one from the Alexandria database", "slab": {"atoms": 36, "thickness_A": 21.7, "surface_cell": {"a": 7.67, "b": 7.68, "gamma": 60.0}}}, "values": {"mean_surface_energy_J_per_m2": null, "ionisation_energy_eV": null, "electron_affinity_eV": null}, "ground_state": {"method": "r²SCAN+rVV10", "program": "dft", "energy_above_hull_meV_per_atom": 1, "magnetic_order": "none"}, "notes_on_the_results": {"notes": ["As cut, the slab has an electric field inside, from a polar cut or from charge that passes between its sides, and it wasn't relaxed. Another termination of this face needn't have one. Such a field tilts a slab's levels, and makes its energy depend on its thickness. So its figures are unreliable, and none is given as a value."], "on_the_method": {"known_error": "None applies, since it gives no value."}}, "run_times": {"this_property": ["The learned potential PET-OMat, first guess at the structure, which DFT may not use (12 atoms): 7 s on 4 vCPUs (AMD EPYC).", "The learned potential PET-OMat, screening and relaxations of candidate slabs, 5 runs (at most 128 atoms): from 61 s (1 face) to 5.6 min (15 faces) on 16 vCPUs, summing to 10 min.", "r²SCAN+rVV10 relaxation in a fixed cell, 6 runs (cell with vacuum): from 32 s (24 atoms, 9 k-points, 4 steps) to 7.3 min (120 atoms, 6 k-points, 8 steps) on 16 vCPUs (AMD EPYC), summing to 16 min.", "r²SCAN+rVV10 single point, 32 runs: from 14 s (24 atoms, 24 k-points) to 10 min (120 atoms, 24 k-points, cell with vacuum) on 16 vCPUs, summing to 57 min.", "r²SCAN+rVV10 single point, 6 runs: from 15 s (12 atoms, 36 k-points) to 29 s (24 atoms, 4 k-points, cell with vacuum) on 4 vCPUs (AMD EPYC), summing to 1.9 min.", "r²SCAN+rVV10 single point with band energies, 3 runs (cell with vacuum): from 50 s (36 atoms, 9 k-points, bands at 20 k-points) to 7.3 min (120 atoms, 6 k-points, bands at 14 k-points) on 16 vCPUs (AMD EPYC), summing to 10 min.", "r²SCAN+rVV10 single point with band energies, 2 runs (12 atoms, bands at 1 k-point): 12 s (3×3×3 k-mesh) and 16 s (36 k-points) on 4 vCPUs (AMD EPYC).", "HSE06 single point with band energies (12 atoms, 36 k-points, bands at 2 k-points): 33 s on 16 vCPUs (AMD EPYC).", "HSE06 single point, 2 runs (cell with vacuum): 5.0 min (24 atoms, 4 k-points) and 26 min (36 atoms, 6 k-points) on 16 vCPUs (AMD EPYC).", "HSE06 single point (72 atoms, 4 k-points, cell with vacuum): 38 min on 32 vCPUs (AMD EPYC).", "Together these used 54 vCPU-hours.", "These runs were for 8 cuts of its faces together."]}}